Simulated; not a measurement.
{"formula": "La6SbP2Se3", "space_group": "C2/m", "property": "surface energy and work function", "of": {"face": "(1 0 0)", "terminations": ["La, with SbSe at 0.11 Å beneath it as cut", "La2PSe, with La2PSe at 3.01 Å beneath it as cut"]}, "method": {"name": "r²SCAN+rVV10 on a slab", "program": "dft", "known_error": "In our r²SCAN tests, work functions were 0.2 eV too low on average and up to 0.7 (37 faces of 16 crystals), and five elements' mean surface energies within 21% of measurement; compounds' are untested."}, "notes": ["The surface stress is rough: in our test on one face of a metal, it went from 0.8 to 1.9 N/m with the mesh and the thickness.", "The cut breaks 5.3 La–Se (3.14 to 3.16 Å), 2.6 La–P (2.99 Å) and 2.6 La–Sb (3.16 Å) bonds per nm², for the two new faces together.", "The slab's two sides differ, so its energy and stress are their means, and any pair of numbers is in the order of the terminations.", "The slab is bare and stoichiometric. A learned potential (PET-OMat) chose its cut and starting positions, from which r²SCAN+rVV10 relaxed it, with its middle held. A reconstruction may have been missed, and no other thickness was tried.", "The values leave out spin–orbit coupling."], "values": {"mean_surface_energy_J_per_m2": 0.71, "work_function_eV": [3.09, 2.71], "mean_tensile_surface_stress_averaged_over_directions_N_per_m": 1.0, "outer_atoms_move_out_from_slab_middle_A": [{"La": -0.23}, {"La": -0.09, "P": -0.02, "Se": 0.06}]}, "structure": {"cell": {"a": 18.956, "b": 4.334, "c": 8.731, "beta": 103.24}, "sites": [["La", "4i", 0.1709, 0, 0.1004], ["La", "4i", 0.1711, 0, 0.5747], ["La", "4i", 0.4941, 0, 0.7384], ["Sb", "2a", 0, 0, 0], ["P", "4i", 0.332, 0, 0.6646], ["Se", "2c", 0, 0, 0.5], ["Se", "4i", 0.3359, 0, 0.1667]], "relaxed_in": "r²SCAN+rVV10", "starting_structure": "a calculated one from the Alexandria database", "slab": {"atoms": 24, "thickness_A": 18.5, "surface_cell": {"a": 4.33, "b": 8.73, "gamma": 90.0}}}, "ground_state": {"method": "r²SCAN+rVV10", "program": "dft", "energy_above_hull_meV_per_atom": 23, "magnetic_order": "none"}, "run_times": {"this_property": ["The learned potential PET-OMat, first guess at the structure, which DFT may not use (12 atoms): 10 s on 4 vCPUs (Intel Xeon).", "The learned potential PET-OMat, screening and relaxations of candidate slabs, 3 runs (at most 112 atoms): from 33 s (1 face) to 3.9 min (17 faces) on 16 vCPUs, summing to 5.0 min.", "r²SCAN+rVV10 relaxation in a fixed cell, 4 runs (cell with vacuum): from 42 s (24 atoms, 45 k-points, 4 steps) to 2.1 min (24 atoms, 36 k-points, 6 steps) on 16 vCPUs, summing to 5.8 min.", "r²SCAN+rVV10 single point, 8 runs: from 39 s (12 atoms, 728 k-points) to 2.7 min (48 atoms, 42 k-points, cell with vacuum) on 16 vCPUs (AMD EPYC), summing to 11 min.", "Together these used 5.7 vCPU-hours.", "These runs were for 4 cuts of its faces together."]}}